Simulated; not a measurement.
{"step": "a step that breaks In24–H251, Hf166–H251 and O202–H252 and forms In24–H252, Hf166–H252 and O202–H251, which the search gave in place of H in the O vacancy + H on a nearby anion → the vacancy + H₂, in a cell of charge +2", "site": "a vacancy of O", "place": "1.0 Å into the amorphous HfO₂ from interface 1, amorphous In₂O₃ under amorphous HfO₂", "stack": "amorphous HfO₂ on amorphous In₂O₃", "model": "The clean cell has 250 atoms and is 11.0 × 11.0 Å in the plane. It repeats 14 Å of amorphous In₂O₃ and 12 Å of amorphous HfO₂, with no vacuum. The periodic stack has 14 Å of amorphous In₂O₃ and 12 Å of amorphous HfO₂, with two abrupt interfaces and no hydrogen. Both glasses were melted and quenched together, with walls to keep their cations from mixing, on the learned potential NEP89, and then annealed on the learned potential PET-MAD, while a restraint kept the layers from polarising along the normal. This one was chosen from 8 that r²SCAN relaxed, by their energies, gaps, built-in fields and odd coordinations. r²SCAN aged it by keeping whichever of 420 local disturbances lowered it without ordering the glass further, and relaxed its atoms and its period at a fixed area. It is one model of many possible local structures.", "method": "Plane-wave PAW DFT in our DFT code, with waves that fade out about a cutoff of 510 eV and end at 561, the one k-point (¼, ¼, ¼) and 0.01 eV of Gaussian smearing. A model of springs sketched routes for this step, with its possible partners and the sides from which they meet. PET-MAD and another learned potential followed those, and proposed 4 routes. The meta-GGA r²SCAN took a single point at each one's top, and relaxed the ends of each, with all atoms free in a fixed lattice. It ran a climbing-image nudged elastic band of five inner images on 2 of them, and the one with about the lowest top is given, with a preference for the named bonds and for low ends. The screened hybrid HSE06 then relaxed that route's ends and band again. The values in the double range-separated hybrid HISS are single points on HSE06's structures. A charge's periodic images are removed by this study's own solution of Komsa and Pasquarello's model for layered dielectrics. A band edge is the bulk's in the same functional, lined up by the potential in its layer. Every functional's start, top and end were solved with a search for lower electronic states. This is one step at one site of one model, and another mechanism can be lower. The energies have no vibrations, tunnelling or temperature.", "known_errors": "Against 10 measured activation energies of H₂'s reaction with dangling bonds and of the H's loss, with zero-point terms, HSE06 was 0.35 eV off on average (16% of their size). That missed our marks, but beat predicting no change between like cases. The others' mean misses were: HISS 0.36 eV (17%), r²SCAN 0.39 eV (18%). At the Si and Ge of a channel, its barriers counted from H₂ in the gas were on average 0.33 eV too low (21%), and its energies to free an H atom 0.48 eV too high (18%). Some of the measured barriers count from H₂ dissolved in the oxide, which could move that first error by 0.1 eV (6%) either way. Those are all in Si, SiGe, SiC or SiO₂, and no other material's, passivant's or step's energy was checked. In 162 cases drawn at random, a wider search from another seed found a top over 0.1 eV lower in r²SCAN for 11, by up to 1.05 eV (65% of its barrier). In 124 cases, VASP's r²SCAN barrier on the same structures differed by 0.01 eV on average (0.9%).", "notes": ["The path was begun for the named step, so a more direct one between these ends can be much lower.", "In HSE06 and r²SCAN the step between the relaxed ends differs from its name, as O202–H251 also forms and H251–H252 is parted at both ends."], "conventions": "The reaction energy is the end's less the start's. Each is this route's own local minimum, with the reactants or the products side by side, and their lowest form can lie well under it. Atoms keep their numbers in the clean stack, but for added ones and the site's own H, which follow those, and z runs across the layers. Each near atom is given in one periodic image, so a bond may cross the cell's edge. An IAO charge is an atom's charge in our DFT code's intrinsic atomic orbitals. This thin cell's gap is wider than the bulk's, so it can hold a carrier on atoms that it would leave in a thick layer.", "bonds_in_HSE06": {"broken": ["In24–H251", "Hf166–H251", "O202–H252"], "formed": ["In24–H252", "Hf166–H252", "O202–H251"]}, "barrier_eV": {"HSE06": 1.68, "HISS": 1.82, "r²SCAN": 1.5}, "reverse_barrier_eV": {"HSE06": 1.67, "HISS": 1.82, "r²SCAN": 1.5}, "reaction_energy_eV": {"HSE06": 0.0, "HISS": 0.0, "r²SCAN": 0.0}, "agreement_of_the_functionals": {"spread_of_the_barrier": "0.32 eV, or 19% of HSE06's barrier", "all_give_the_reaction_energy_one_sign": true}, "paths": {"HSE06": {"distance_along_it_angstrom": [0.0, 1.48, 2.89, 4.37, 5.63, 7.12, 8.67], "uncorrected_energy_eV": [0.0, 0.24, 1.46, 1.65, 1.47, 0.3, 0.0], "lengths_angstrom": {"In24–H251": [1.85, 2.58, 2.51, 2.7, 2.39, 2.63, 3.0], "In24–H252": [3.0, 2.71, 2.39, 2.4, 2.48, 2.57, 1.85], "Hf145–H251": [2.67, 2.39, 2.19, 2.25, 2.48, 3.16, 3.63], "Hf153–H251": [2.86, 2.31, 3.08, 4.14, 3.13, 2.92, 3.26], "Hf166–H251": [2.47, 2.31, 2.83, 3.96, 3.46, 4.13, 5.07], "Hf166–H252": [5.07, 4.23, 3.46, 3.35, 2.9, 2.36, 2.47], "O202–H251": [2.66, 2.49, 2.36, 2.53, 1.75, 0.96, 0.97], "O202–H252": [0.97, 0.96, 1.63, 2.2, 2.44, 2.45, 2.66], "H251–H252": [2.76, 1.99, 0.81, 0.75, 0.79, 1.85, 2.76]}}, "r²SCAN": {"distance_along_it_angstrom": [0.0, 1.41, 2.97, 4.18, 5.36, 6.82, 8.18], "uncorrected_energy_eV": [0.0, 0.28, 1.31, 1.48, 1.31, 0.33, 0.0], "lengths_angstrom": {"In24–H251": [1.88, 2.61, 2.47, 2.69, 2.4, 2.58, 2.99], "In24–H252": [3.0, 2.63, 2.4, 2.4, 2.46, 2.48, 1.88], "Hf145–H251": [2.63, 2.33, 2.21, 2.26, 2.43, 3.13, 3.57], "Hf153–H251": [2.82, 2.4, 3.38, 4.15, 3.17, 2.96, 3.21], "Hf166–H251": [2.38, 2.34, 2.84, 3.9, 3.41, 4.04, 4.93], "Hf166–H252": [4.94, 4.06, 3.4, 3.3, 2.9, 2.37, 2.38], "O202–H251": [2.63, 2.45, 2.5, 2.54, 1.8, 0.97, 0.97], "O202–H252": [0.98, 0.97, 1.82, 2.21, 2.48, 2.42, 2.63], "H251–H252": [2.69, 1.81, 0.78, 0.75, 0.78, 1.77, 2.68]}}}, "hydrogen's_vibrations_in_r²SCAN": {"moving_atoms_with_all_others_held": ["H251", "H252"], "harmonic_modes_per_cm": {"start": [645, 709, 832, 845, 1302, 3469], "top": ["505i", 313, 404, 837, 1025, 4180], "end": [645, 708, 830, 844, 1300, 3474]}, "zero_point_energy_to_add_eV": {"barrier": {"H": -0.065, "D": -0.046}, "reverse_barrier": {"H": -0.064, "D": -0.046}, "reaction_energy": {"H": 0.0, "D": 0.0}}}, "rates": {"about": "Estimates as (kT/h) exp(−barrier/kT), with any zero-point term above, and with no entropy or tunnelling. They are for atoms that already lie as at that end, so the supply of a reactant isn't in them. A barrier under 0.15 eV has none, nor has a path with no top between its ends, or an end that is held or that lies over a dip. The isotope ratio is from the harmonic partition functions of the modes above. An error of 0.1 eV is a factor of 18 at 125 °C, and of 6 at 400 °C.", "forward at 125 °C": {"log10_per_second": {"HSE06": -7.5, "HISS": -9.3, "r²SCAN": -5.2}, "spread_in_decades": 4.1, "rate_over_that_with_D_for_every_moving_H": 1.5}, "forward at 400 °C": {"log10_per_second": {"HSE06": 1.1, "HISS": 0.0, "r²SCAN": 2.4}, "spread_in_decades": 2.4, "rate_over_that_with_D_for_every_moving_H": 1.4}, "reverse at 125 °C": {"log10_per_second": {"HSE06": -7.4, "HISS": -9.3, "r²SCAN": -5.3}, "spread_in_decades": 4.0, "rate_over_that_with_D_for_every_moving_H": 1.5}, "reverse at 400 °C": {"log10_per_second": {"HSE06": 1.1, "HISS": 0.0, "r²SCAN": 2.4}, "spread_in_decades": 2.4, "rate_over_that_with_D_for_every_moving_H": 1.4}}, "electrons_in_HSE06": {"gap of amorphous In₂O₃, eV": 2.04, "start": {"iao_charges": {"H251": -0.25, "H252": 0.39, "Hf153": 1.51, "Hf166": 1.48, "In24": 1.1, "Hf145": 1.57, "O202": -0.75}}, "top": {"iao_charges": {"H251": 0.09, "H252": 0.0, "Hf153": 1.52, "Hf166": 1.49, "In24": 1.19, "Hf145": 1.54, "O202": -0.85}, "localised orbitals over the valence edge of amorphous In₂O₃": [{"eV": 4.49, "spin": "both", "filling": 0.0, "largest_shares": {"In24": 0.08, "H252": 0.06, "O174": 0.05, "Hf153": 0.03}}]}, "end": {"iao_charges": {"H251": 0.39, "H252": -0.25, "Hf153": 1.51, "Hf166": 1.48, "In24": 1.1, "Hf145": 1.58, "O202": -0.75}}}, "ends_in_HSE06": {"start": [{"atom": "H251", "bonds_angstrom": {"In24": 1.847, "Hf166": 2.468}, "bond_angles_degrees": [117.3]}, {"atom": "H252", "bonds_angstrom": {"O202": 0.972}}, {"atom": "Hf153", "bonds_angstrom": {"O177": 2.006, "O116": 2.064, "O106": 2.07, "O206": 2.084, "O231": 2.13, "O60": 2.134}}, {"atom": "Hf166", "bonds_angstrom": {"O177": 2.019, "O183": 2.037, "O129": 2.048, "O174": 2.058, "O204": 2.173, "O98": 2.326, "H251": 2.468}}, {"atom": "In24", "bonds_angstrom": {"H251": 1.847, "O107": 2.066, "O84": 2.125, "O61": 2.182, "O202": 2.338}}, {"atom": "Hf145", "bonds_angstrom": {"O207": 1.904, "O191": 2.044, "O204": 2.055, "O224": 2.166, "O231": 2.18}}, {"atom": "O202", "bonds_angstrom": {"H252": 0.972, "In5": 2.131, "In18": 2.232, "In24": 2.338}, "bond_angles_degrees": [94.0, 97.0, 109.4, 111.9, 122.3, 124.7]}], "end": [{"atom": "H251", "bonds_angstrom": {"O202": 0.972}}, {"atom": "H252", "bonds_angstrom": {"In24": 1.847, "Hf166": 2.468}, "bond_angles_degrees": [117.4]}, {"atom": "Hf153", "bonds_angstrom": {"O177": 2.006, "O116": 2.064, "O106": 2.069, "O206": 2.084, "O231": 2.131, "O60": 2.134}}, {"atom": "Hf166", "bonds_angstrom": {"O177": 2.019, "O183": 2.037, "O129": 2.047, "O174": 2.058, "O204": 2.173, "O98": 2.324, "H252": 2.468}}, {"atom": "In24", "bonds_angstrom": {"H252": 1.847, "O107": 2.067, "O84": 2.124, "O61": 2.181, "O202": 2.337}}, {"atom": "Hf145", "bonds_angstrom": {"O207": 1.905, "O191": 2.044, "O204": 2.055, "O224": 2.166, "O231": 2.18}}, {"atom": "O202", "bonds_angstrom": {"H251": 0.972, "In5": 2.132, "In18": 2.232, "In24": 2.337}, "bond_angles_degrees": [94.0, 96.9, 109.4, 111.9, 122.2, 124.6]}]}, "near_atoms_in_HSE06_angstrom": {"start": {"H252": [0.18, 1.94, -1.34], "H251": [1.0, -0.11, 0.32], "O202": [0.7, 1.33, -1.9], "Hf145": [-1.11, 0.62, 1.78], "In24": [1.19, -0.89, -1.35], "O191": [-2.26, 0.96, 0.12], "O204": [0.43, -0.33, 2.76], "O107": [-0.08, -2.52, -1.31], "O231": [0.1, 2.44, 1.7], "O224": [-2.1, -1.3, 1.63], "O197": [0.23, -2.72, 1.38], "O174": [3.16, -1.81, 0.41], "Hf166": [2.4, -1.0, 2.14], "Hf153": [2.17, 2.33, 1.21], "In5": [-0.45, 0.81, -3.62], "O60": [3.28, 1.46, -0.38], "O116": [1.37, 3.42, -0.36], "O61": [0.77, -0.87, -3.49], "O177": [3.19, 0.87, 2.12], "In18": [2.54, 2.58, -2.04], "O89": [-1.27, 3.51, -1.3], "O207": [-2.3, 1.16, 3.16], "O84": [3.08, -0.84, -2.31], "Hf142": [-0.43, 4.27, 0.35], "O183": [2.09, -2.67, 3.26], "Hf134": [0.59, -1.27, 4.6], "O206": [2.14, 3.26, 3.08], "O98": [2.42, -0.54, 4.42], "O239": [0.57, 2.26, -4.74], "O129": [4.3, -1.27, 2.88], "O106": [3.8, 3.61, 1.25]}, "top, those over 0.1 Å from the start": {"H252": [0.0, 0.0, 0.0], "H251": [-0.7, -0.2, -0.2], "O202": [0.95, 0.9, -1.77], "Hf145": [-1.2, 0.72, 1.8], "In24": [1.45, -1.14, -1.55], "O191": [-2.43, 1.07, 0.21], "O204": [0.43, -0.24, 2.65], "O224": [-2.16, -1.21, 1.67], "O174": [2.89, -1.59, 0.24], "Hf153": [2.18, 2.44, 1.17], "In5": [-0.32, 0.68, -3.43], "O116": [1.39, 3.52, -0.41], "O61": [0.86, -1.09, -3.65], "In18": [2.42, 2.44, -2.06], "O207": [-2.34, 1.23, 3.23], "O84": [3.3, -0.86, -2.51], "O206": [2.11, 3.35, 3.04], "O239": [0.58, 2.19, -4.62]}, "end, those over 0.1 Å from the start": {"H252": [0.99, -0.11, 0.31], "H251": [0.18, 1.94, -1.34]}}, "other_routes_in_r²SCAN": ["Its top lies 0.22 eV over the given one's, and in it O202–H251 also forms and H251–H252 doesn't change as named."], "run_times": ["r²SCAN relaxation in our DFT code (250 atoms): 114 s on 16 vCPUs (AMD EPYC).", "r²SCAN single point with a search for lower states in our DFT code, 4 runs (250 to 251 atoms): 163 to 260 s each on 32 vCPUs (AMD EPYC, Intel Xeon).", "sketches of the reaction's routes from a model of springs: 6 s on 2 vCPUs (AMD EPYC).", "searches for saddles and their ends with a learned potential, and not DFT (251 atoms): 33 s on one shared H100.", "r²SCAN single point in our DFT code, 4 runs (251 atoms): 69 to 124 s each on 16 vCPUs (AMD EPYC, Intel Xeon).", "r²SCAN relaxation of a reaction's end in our DFT code, 8 runs (251 atoms): 220 to 655 s each on 16 vCPUs (AMD EPYC, Intel Xeon).", "search of the reaction's routes with the learned potential PET-MAD (251 atoms): 1,611 s on 16 vCPUs (AMD EPYC).", "r²SCAN elastic band in our DFT code, 2 runs (251 atoms): 847 to 1,570 s each on 32 vCPUs (AMD EPYC, Intel Xeon).", "HSE06 relaxation in our DFT code (250 atoms): 29 s on one H200.", "HSE06 single point with a search for lower states in our DFT code, 4 runs (250 to 251 atoms): 55 to 62 s each on one H200.", "HSE06 relaxation of a reaction's end in our DFT code, 2 runs (251 atoms): 21 to 23 s each on one H200.", "HSE06 elastic band in our DFT code (251 atoms): 163 s on one H200.", "HISS single point with a search for lower states in our DFT code, 4 runs (250 to 251 atoms): 73 to 83 s each on one H200.", "r²SCAN displacements of hydrogen in our DFT code, 3 runs (251 atoms): 494 to 1,452 s each on 16 vCPUs (AMD EPYC, Intel Xeon)."]}